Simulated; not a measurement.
{"formula": "Ti4AlC2P", "space_group": "P-6m2", "property": "plasma frequency and Fermi velocity", "method": {"name": "r²SCAN", "program": "The DFT code and BoltzTraP2 26.3.1", "known_error": "In our tests on 28 metals, its plasma frequencies missed the measured ones by 13% in the median and were mostly too high, most of all in the magnets Fe and FeSn, at 1.7 and 2.6 times the measured."}, "notes": ["BoltzTraP2 interpolated the bands from 425 irreducible k-points. The sums over the Fermi surface are at 300 K, without spin–orbit coupling. The plasma frequency is Drude's, unscreened. All electrons are taken to have one mean free path λ, which isn't calculated. Correlations that make electrons heavier are left out."], "values": {"plasma_frequency_eV": 3.92, "rms_fermi_velocity_1e5_m_per_s": 3.87, "resistivity_times_mean_free_path_1e-16_ohm_m2": 13.0, "lowest_plasma_frequency_eV": 2.62, "highest_plasma_frequency_eV": 4.43, "resistivity_times_mean_free_path_along_best_axis_1e-16_ohm_m2": 10.5, "resistivity_times_mean_free_path_along_worst_axis_1e-16_ohm_m2": 25.3}, "structure": {"cell": {"a": 3.117, "c": 12.607}, "sites": [["Ti", "2g", 0, 0, 0.3621], ["Ti", "2h", "1/3", "2/3", 0.1792], ["Al", "1a", 0, 0, 0], ["C", "2i", "2/3", "1/3", 0.2682], ["P", "1d", "1/3", "2/3", 0.5]], "relaxed_in": "r²SCAN", "starting_structure": "a calculated one from the Open Quantum Materials Database"}, "ground_state": {"method": "r²SCAN", "program": "dft", "energy_above_hull_meV_per_atom": 62, "magnetic_order": "none"}, "notes_on_the_results": {"notes": ["The plasma frequency is 4.43 eV in the ab plane and 2.62 along c, with a root mean square of 3.92. On their own k-mesh, these sums have 0.52 states per eV and atom at the Fermi level.", "The resistivity times λ is 10.5 × 10⁻¹⁶ Ω m² in the ab plane and 25.3 along c, with a harmonic mean of 13.0."]}, "run_times": {"this_property": ["r²SCAN single point with band energies, 2 runs (8 atoms, 676 k-points): 16 s (bands at 81 k-points) and 18 s (bands at 192 k-points) on 4 vCPUs (AMD EPYC).", "r²SCAN single point with band energies, 3 runs (8 atoms, 676 k-points): from 11 s to 17 s (both of those: bands at 320 k-points) on 16 vCPUs (AMD EPYC), summing to 41 s.", "BoltzTraP2, band interpolation and Boltzmann transport, 3 runs (8 atoms, 6 bands): from 6 s (81 irreducible k-points) to 8 s (425 irreducible k-points) on 4 vCPUs (AMD EPYC), summing to 20 s.", "Together these used 15 vCPU-minutes."]}}